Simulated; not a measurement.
{"formula": "NbN", "space_group": "P-6m2", "property": "a calculation that gave no result", "of": {"calculation": "a search for hops in a learned potential", "settings": {"ion": "N", "by": "interstitial"}}, "method": {"name": "a search for hops in a learned potential, for the crystal as relaxed in r²SCAN", "program": "UPET 0.3.1, and the DFT code"}, "notes": ["The remaining notes are on the crystal's structure and ground state.", "A real form can lie above another if it is made at high pressure or temperature. DFT can also misrank two forms, as r²SCAN puts rutile above anatase, and hcp Co above bcc."], "structure": {"cell": {"a": 2.953, "c": 2.877}, "sites": [["Nb", "1a", 0, 0, 0], ["N", "1d", "1/3", "2/3", 0.5]], "relaxed_in": "r²SCAN", "starting_structure": "a calculated one from the Materials Project"}, "ground_state": {"method": "r²SCAN", "program": "dft", "energy_above_hull_meV_per_atom": 6, "magnetic_order": "none"}, "notes_on_the_results": {"notes": ["No barrier is given for interstitial N, since the search in the learned potential failed to reach the saddle of a hop that may decide the barrier, and a second search, in PET-OMat, gave no sound path either. So DFT had no sound path to calculate. The search ran in the learned potential PET-MAD, in a supercell of 54 atoms that repeats every 8.6 Å, with the crystal's lattice held. The interstitial and its saddles were then relaxed again in a cell of 324 atoms (15.3 Å), whose energies are given. The interstitial can rest in several forms. Form A is at (0.33, 0.67, 0.28), with 3 Nb at 1.99 Å and 1 N at 1.28 Å. Form B, which is 0.30 eV higher, is at (0.07, 0.54, 0.50), with 4 Nb at 2.04 to 2.19 Å and 1 N at 1.33 Å. Form C, which is 0.55 eV higher, is at (0.67, 0.33, 0.00), with 3 Nb at 1.83 Å and 6 N at 2.40 Å. Energies are counted from the interstitial's lowest form. The interstitial's lowest hops are one from form B to form B, of 2.86 Å in the ab plane, with its saddle at 0.56 eV; one from form B to form B, of 0.69 Å in the ab plane, at 0.87 eV; one from form A to form B, of 0.69 Å in the ab plane, at 1.62 eV; one from form C to form C, of 2.88 Å along c, at 2.23 eV; one from form A to form A, of 2.23 Å along c, at 3.74 eV. Of 23 candidate hops, 6 were followed to a saddle, and 1 of those proved to be several hops in a row. As the potential relaxes them, without DFT, the hops that it followed to a saddle cross the crystal along a, or along a like direction in a separate row at 0.56 eV, which is at best an upper limit. That figure doesn't count as a value. Halfway along, and roughly relaxed by the potential in the smaller cell, one hop whose saddle wasn't reached lies at 0.86 eV. The search broke down there, so that is no result. Its band had its highest image at 7.84 eV when given up, which is no result either. The search was then repeated with PET-OMat as the potential. As the potential relaxes them, without DFT, the hops that it followed to a saddle cross the crystal in all three directions at 2.07 eV, which is at best an upper limit. That figure doesn't count as a value. Halfway along, and roughly relaxed by the potential in the smaller cell, one hop whose saddle wasn't reached lies at 0.75 eV. The search broke down there, so that is no result. Its band had its highest image at 2.31 eV when given up, which is no result either. Every barrier, place, length and energy here, but the perfect crystal's, comes from structures that the learned potential relaxed and DFT didn't. Fixed settings of the search for hops, unless a run says otherwise: BFGS relaxes the defect's forms to 0.015 eV/Å or for 150 steps, whichever comes first. A band starts with 5 to 9 images between its ends, and has springs of 1 eV/Å² and the improved tangent. FIRE moves it to 0.3 eV/Å or for 25 steps, and then, with its top image climbing and looser limits for the others, to 0.04 eV/Å or for 80 steps. A band that passes a resting place is split there. A top image that hasn't settled is then moved on its own, by BFGS. A hop is given up if its ends relax to other places, if over 0.12 eV/Å is left on its top image, or if an atom jumps over 2.2 Å between images. In a larger cell BFGS relaxes each form and saddle to 0.01 eV/Å or for 110 steps, with a saddle kept from moving along its band. Any band still running 120 minutes into the search is stopped, and so is any relaxation at 180 minutes. Within one search, any second potential only recalculates the energies, with no atom moved, and its figures aren't given here.", "The remaining notes are on the crystal's structure and ground state.", "The crystal lies 6 meV per atom above another structure of this formula, one built by analogy with a form of TaN, in space group P-62m."]}, "run_times": {"this_calculation": ["The learned potential PET-MAD, relaxations and nudged elastic bands for an interstitial's hops (55 atoms, at least 6 paths, minima and saddles relaxed again with 325 atoms): 39 min on 16 vCPUs (AMD EPYC).", "The learned potential PET-OMat, relaxations and nudged elastic bands for an interstitial's hops (55 atoms, at least 6 paths, minima and saddles relaxed again with 325 atoms): 37 min on 16 vCPUs (AMD EPYC).", "Together these used 20 vCPU-hours."]}}